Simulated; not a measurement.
{"formula": "YV6Sn6", "space_group": "P6/mmm", "property": "surface energy and work function", "of": {"face": "(0 0 0 1)", "termination": "half a plane of Sn, with Sn at 1.57 Å beneath it as cut"}, "method": {"name": "r²SCAN on a slab", "program": "dft", "known_error": "In our r²SCAN tests, work functions were 0.2 eV too low on average and up to 0.7 (37 faces of 16 crystals), and five elements' mean surface energies within 21% of measurement; compounds' are untested."}, "notes": ["The surface stress is rough: in our test on one face of a metal, it went from 0.8 to 1.9 N/m with the mesh and the thickness.", "The cut leaves half of one plane on each side, and a face that ends in a whole plane can have very different values.", "The cut breaks 30.8 Sn–Sn (3.14 to 3.53 Å) and 23.1 V–Sn (2.81 Å) bonds per nm², for the two new faces together.", "The slab is bare and stoichiometric. A learned potential (PET-OMat) chose its cut and starting positions, from which r²SCAN relaxed it. A reconstruction may have been missed, and no other thickness was tried.", "The values leave out spin–orbit coupling.", "The remaining notes are on the crystal's structure and ground state.", "r²SCAN puts grey tin, the reference for Sn, about 0.1 eV per atom too far below white tin, the metal (against the real difference in Mehl et al., arXiv:2010.07168). So a metal's formation energy can be about 0.1 eV too high for each Sn atom, as our fit to measured intermetallics also finds, with a wide scatter. That changes its energy above the hull only where elemental Sn is a competing phase."], "values": {"surface_energy_J_per_m2": 1.53, "work_function_eV": 4.97, "tensile_surface_stress_averaged_over_directions_N_per_m": 2.9, "outer_atoms_move_out_from_slab_middle_A": {"Sn": 0.08}}, "structure": {"cell": {"a": 5.477, "c": 9.219}, "sites": [["Y", "1a", 0, 0, 0], ["V", "6i", 0.5, 0, 0.2486], ["Sn", "2c", "1/3", "2/3", 0], ["Sn", "2d", "1/3", "2/3", 0.5], ["Sn", "2e", 0, 0, 0.3296]], "relaxed_in": "r²SCAN", "starting_structure": "a calculated one from the Materials Project", "slab": {"atoms": 52, "thickness_A": 18.4, "surface_cell": {"a": 5.48, "b": 9.49, "gamma": 90.0}}}, "ground_state": {"method": "r²SCAN", "program": "dft", "energy_above_hull_meV_per_atom": 8, "magnetic_order": "none"}, "notes_on_the_results": {"notes": ["Another cut of this face gives 1.4 J/m², as the mean of its two sides."]}, "run_times": {"this_property": ["The learned potential PET-OMat, first guess at the structure, which DFT may not use (13 atoms): 11 s on 4 vCPUs (AMD EPYC).", "The learned potential PET-OMat, screening and relaxations of candidate slabs, 3 runs (at most 112 atoms): from 52 s (1 face) to 4.8 min (12 faces) on 16 vCPUs (AMD EPYC), summing to 6.9 min.", "r²SCAN relaxation in a fixed cell, 4 runs (cell with vacuum): from 19 s (26 atoms, 49 k-points, 4 steps) to 87 s (39 atoms, 28 k-points, 8 steps) on 16 vCPUs (AMD EPYC), summing to 4.3 min.", "r²SCAN single point, 8 runs: from 12 s (13 atoms, 800 k-points) to 86 s (39 atoms, 60 k-points, cell with vacuum) on 16 vCPUs (AMD EPYC), summing to 6.8 min.", "Together these used 4.8 vCPU-hours.", "These runs were for 4 cuts of its faces together."]}}